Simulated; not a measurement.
{"formula": "InGaSb2", "space_group": "P-4m2", "property": "phonon spectrum", "method": {"name": "harmonic phonons by finite displacements in r²SCAN+rVV10", "program": "The DFT code for the forces and phonopy 4.13 for the interpolation, with our own scripts for the force constants and sums", "known_error": "In our tests on crystals that r²SCAN makes metals without moments, the entropy at 298 K was typically 2% from the measured one and at worst 13% too low (13 crystals), the highest optical frequency at Γ, without any longitudinal shift, typically 4% and at worst 14% (14), and the zone's boundary wasn't tested."}, "notes": ["The force constants are from frozen waves at 7 distinct wavevectors, on a superlattice that is at least 12 Å across.", "The electrons are smeared by 0.15 eV, which weakens any anomaly that comes from the Fermi surface.", "The sums over the modes are given whether or not the crystal survives to each temperature, and leave out anharmonicity, thermal expansion and the electrons' part.", "The k-points can move a metal's low modes far: in our tests a denser mesh raised one by half in one metal, and made a large imaginary one real in another.", "An instability that the Fermi surface causes between the calculated wavevectors could be missed, as could a weak one to a uniform strain.", "The Debye temperature is that of a Debye spectrum with the same mean frequency, and can lie far from the usual one, which rests on the sound waves.", "The dispersion's lines are in the reciprocal axes of the conventional cell, and run from Γ up to the wave that doubles the primitive cell. A point with * is interpolated, which is least sure for the lowest branches, and can make a real mode imaginary.", "The values leave out spin–orbit coupling."], "caution": "Some of these results are doubtful; see the notes after them.", "structure": {"cell": {"a": 4.455, "c": 6.346}, "sites": [["In", "1a", 0, 0, 0], ["Ga", "1c", 0.5, 0.5, 0.5], ["Sb", "2g", 0, 0.5, 0.2674]], "relaxed_in": "r²SCAN+rVV10", "starting_structure": "a calculated one from the Materials Project"}, "values": {"has_imaginary_modes": false, "highest_frequency_cm-1": 216, "optical_frequencies_at_gamma_cm-1": [46, 46, 153, 172, 181, 181, 205, 205, 208], "frequencies_at_zone_boundary_cm-1": {"R": [35, 37, 38, 40, 138, 147, 169, 179, 183, 200, 200, 206], "Z": [40, 40, 49, 49, 89, 97, 179, 179, 192, 200, 200, 216], "M": [40, 46, 46, 54, 147, 157, 172, 172, 187, 189, 198, 198], "X": [43, 50, 66, 67, 112, 116, 165, 179, 183, 196, 202, 205], "A": [59, 69, 69, 70, 132, 139, 155, 155, 193, 193, 194, 194]}, "dispersion_cm-1": {"(ζ, 0, 0)": {"ζ = 0": [0, 0, 0, 46, 46, 153, 172, 181, 181, 205, 205, 208], "ζ = 1/8*": [18, 20, 35, 47, 55, 148, 168, 181, 185, 205, 205, 206], "ζ = 1/4*": [32, 41, 49, 61, 71, 139, 161, 180, 188, 199, 204, 204], "ζ = 3/8*": [40, 50, 57, 69, 94, 129, 161, 179, 187, 196, 202, 204], "ζ = 1/2": [43, 50, 66, 67, 112, 116, 165, 179, 183, 196, 202, 205]}, "(ζ, ζ, 0)": {"ζ = 0": [0, 0, 0, 46, 46, 153, 172, 181, 181, 205, 205, 208], "ζ = 1/8*": [26, 32, 45, 52, 59, 144, 164, 183, 185, 202, 203, 206], "ζ = 1/4*": [44, 49, 56, 71, 90, 136, 156, 183, 187, 191, 199, 207], "ζ = 3/8*": [46, 50, 51, 60, 129, 145, 165, 182, 185, 188, 197, 202], "ζ = 1/2": [40, 46, 46, 54, 147, 157, 172, 172, 187, 189, 198, 198]}, "(0, 0, ζ)": {"ζ = 0": [0, 0, 0, 46, 46, 153, 172, 181, 181, 205, 205, 208], "ζ = 1/8*": [13, 13, 25, 47, 47, 145, 177, 181, 181, 205, 205, 210], "ζ = 1/4*": [25, 25, 49, 49, 49, 131, 180, 180, 185, 203, 203, 212], "ζ = 3/8*": [35, 35, 50, 50, 71, 113, 179, 179, 190, 201, 201, 215], "ζ = 1/2": [40, 40, 49, 49, 89, 97, 179, 179, 192, 200, 200, 216]}}, "density_of_states": {"bin_width_cm-1": 20, "percent_of_modes": [0, 4, 22, 9, 2, 4, 9, 2, 11, 25, 13]}, "mean_frequency_cm-1": 131, "mean_frequency_by_element_cm-1": {"In": 119, "Ga": 155, "Sb": 125}, "debye_temperature_of_the_mean_frequency_K": 251, "widest_gap_cm-1": 0, "zero_point_energy_meV_per_atom": 24.4, "vibrational_free_energy_meV_per_atom": {"50 K": 23, "100 K": 17, "200 K": -9, "298 K": -46, "600 K": -204, "1000 K": -472}, "vibrational_entropy_J_per_K_mol_atoms": {"50 K": 7.1, "100 K": 17.0, "200 K": 31.5, "298 K": 40.9, "600 K": 57.9, "1000 K": 70.6}, "isochoric_heat_capacity_J_per_K_mol_atoms": {"50 K": 10.3, "100 K": 18.2, "200 K": 22.8, "298 K": 24.0, "600 K": 24.7, "1000 K": 24.9}, "isochoric_specific_heat_at_298_K_J_per_g_K": 0.224, "mean_on_site_force_constant_N_per_m": {"In": 121, "Ga": 114, "Sb": 140}, "rms_displacement_along_one_axis_at_298_K_Å": {"In": 0.119, "Ga": 0.115, "Sb": 0.108}, "rms_displacement_along_one_axis_at_0_K_Å": {"In": 0.043, "Ga": 0.047, "Sb": 0.04}, "rms_displacement_by_axis_at_298_K_Å": {"In": {"c": 0.116, "perpendicular to c": 0.12}, "Ga": {"c": 0.117, "perpendicular to c": 0.115}, "Sb": {"c": 0.107, "perpendicular to c": 0.108}}}, "ground_state": {"method": "r²SCAN+rVV10", "program": "dft", "energy_above_hull_meV_per_atom": 17, "magnetic_order": "none"}, "notes_on_the_results": {"notes": ["The zone's boundary is listed only where a wave doubles the cell. The softest mode there has 53% of its kinetic energy on In and 47% on Sb, and moves the atoms mostly perpendicular to c.", "The spectrum has no gap wider than 6 cm⁻¹.", "It's calculated as a metal, without LO–TO splitting, so if the real crystal has a gap, the top of each band of modes may be too low.", "The remaining notes are on the crystal's structure and ground state.", "Another structure of this formula, one from Alexandria in space group I-42d, lies 11 meV per atom below the crystal.", "In r²SCAN+rVV10, a gap as narrow as this crystal's is often half the real one, or less."]}, "run_times": {"this_property": ["r²SCAN+rVV10 single point (4 atoms, 1,200 k-points): 17 s on 4 vCPUs (AMD EPYC).", "r²SCAN+rVV10 single point, 27 runs: from 16 s (4 atoms, 1,200 k-points) to 75 s (16 atoms, 300 k-points) on 16 vCPUs (AMD EPYC), summing to 17 min.", "phonopy, phonon spectrum and thermal properties from given force constants (4 atoms): 2 s on 4 vCPUs (AMD EPYC).", "phonopy, phonon density of states from given force constants (4 atoms): 2 s on 4 vCPUs (AMD EPYC).", "phonopy, phonon dispersion from given force constants (4 atoms): 2 s on 4 vCPUs (AMD EPYC).", "Together these used 4.5 vCPU-hours."]}}